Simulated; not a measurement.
{"formula": "Na2ZnS2", "space_group": "Ibam", "property": "surface energy and band edges", "of": {"face": "(0 1 0)", "termination": "Na, with S at 0.34 Å beneath it as cut"}, "method": {"name": "r²SCAN on a slab, with HSE06 for the band edges that are marked so", "program": "dft", "known_error": "In our tests on ten faces, ionisation energies were on average 0.4 eV off in HSE06 and 0.8 in r²SCAN, and up to 1.1 and 1.7 too low (MgO), and seven faces' affinities 0.3 and 0.4 eV off on average, and up to 0.9 and 1.2; the surface energy is untested."}, "notes": ["The cut breaks 10.7 Na–S (2.77 Å) bonds per nm², for the two new faces together.", "The slab is bare and stoichiometric. A learned potential (PET-OMat) chose its cut and starting positions, from which r²SCAN relaxed it, with its middle held. A reconstruction may have been missed.", "The remaining notes are on the crystal's structure and ground state.", "The gap in r²SCAN is typically 20 to 30% too narrow, by our tests."], "structure": {"cell": {"a": 6.377, "b": 11.155, "c": 5.863}, "sites": [["Na", "8j", 0.1532, 0.3578, 0], ["Zn", "4a", 0, 0, 0.25], ["S", "8j", 0.2136, 0.1116, 0]], "relaxed_in": "r²SCAN", "starting_structure": "a calculated one from the Materials Project", "slab": {"atoms": 40, "thickness_A": 22.3, "surface_cell": {"a": 5.86, "b": 6.38, "gamma": 90.0}}}, "values": {"surface_energy_J_per_m2": 0.33, "ionisation_energy_eV": 4.95, "electron_affinity_eV": 1.86, "ionisation_energy_hse06_eV": 5.39, "electron_affinity_hse06_eV": 1.82, "gap_at_face_eV": 3.1, "tensile_surface_stress_averaged_over_directions_N_per_m": 0.6, "outer_atoms_move_out_from_slab_middle_A": {"Na": -0.11}}, "ground_state": {"method": "r²SCAN", "program": "dft", "energy_above_hull_meV_per_atom": 10, "magnetic_order": "none"}, "run_times": {"this_property": ["The learned potential PET-OMat, first guess at the structure, which DFT may not use (10 atoms): 9 s on 4 vCPUs (AMD EPYC).", "The learned potential PET-OMat, screening and relaxations of candidate slabs, 3 runs (at most 128 atoms): from 44 s (1 face) to 4.9 min (14 faces) on 16 vCPUs (Intel Xeon), summing to 6.5 min.", "r²SCAN relaxation in a fixed cell, 8 runs (9 k-points, cell with vacuum): from 8 s (40 atoms, 2 steps) to 33 s (50 atoms, 6 steps) on 16 vCPUs (AMD EPYC), summing to 2.2 min.", "r²SCAN single point, 8 runs: from 7 s (10 atoms, 80 k-points) to 27 s (30 atoms, 16 k-points, cell with vacuum) on 4 vCPUs (AMD EPYC), summing to 1.7 min.", "r²SCAN single point, 7 runs (cell with vacuum): from 9 s (30 atoms, 9 k-points) to 21 s (40 atoms, 16 k-points) on 16 vCPUs (AMD EPYC), summing to 1.7 min.", "r²SCAN single point with band energies, 4 runs (cell with vacuum): from 28 s (40 atoms, 16 k-points, bands at 22 k-points) to 40 s (40 atoms, 16 k-points, bands at 26 k-points) on 16 vCPUs (AMD EPYC), summing to 2.4 min.", "r²SCAN single point with band energies (10 atoms, 32 k-points, bands at 1 k-point): 5 s on 4 vCPUs (AMD EPYC).", "HSE06 single point, 5 runs: from 7 s (10 atoms, 32 k-points) to 40 s (30 atoms, 9 k-points, cell with vacuum) on 16 vCPUs (AMD EPYC), summing to 2.5 min.", "Together these used 4.2 vCPU-hours.", "These runs were for 4 cuts of its faces together."]}}